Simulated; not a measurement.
{"formula": "Cs2NpBr4F2", "space_group": "C2/m", "property": "magnetic ground state among collinear orders", "method": {"name": "r²SCAN+U (U = 1 eV on Np)", "program": "dft", "known_error": "Our tests don't give its error for the magnetic order of a compound of Np or Pu, and it can choose the wrong order, or give one to a crystal that really has none."}, "notes": ["The moments are spins alone, and a site's is that within a sphere whose radius is about 0.4 of its atom's shortest bond.", "The values with spin–orbit coupling rest on a further run, with no atom moved and the spins started along c. All the others leave it out. A small change in an actinide's spin doesn't show that the coupling matters little.", "The moments on neptunium are the spins alone, without the orbital moment, which opposes the spin and is usually as large or larger. The real moments on neptunium, and their order, may be quite different, or they may vanish."], "caution": "Some of these results are doubtful; see the notes after them.", "values": {"magnetic_order": "ferromagnetic", "kind_of_order_is_decided_in_this_method": false, "net_moment_μB_per_formula_unit": 3.0, "magnetisation_T": 0.11, "site_moments_μB": {"Np": 2.53}, "with_spin_orbit": {"sizes_of_spin_moments_μB": {"Np": 2.4}, "net_spin_moment_μB_per_formula_unit": 2.87}, "without_it_on_the_same_k_points": {"sizes_of_spin_moments_μB": {"Np": 2.53}, "net_spin_moment_μB_per_formula_unit": 3.0}, "list_of_orders": [{"order": "spins opposed in all of the Np–Np pairs at 6.17 Å and half at 7.45 Å", "energy_meV_per_magnetic_atom": -0.1}, {"order": "spins opposed in none of the Np–Np pairs at 6.17 Å and half at 7.45 Å", "energy_meV_per_magnetic_atom": 0.0}, {"order": "spins opposed in all of the Np–Np pairs at 6.17 Å and none at 7.45 Å", "energy_meV_per_magnetic_atom": 0.0}, {"order": "spins opposed in none of the Np–Np pairs at 6.17 Å and all at 7.45 Å", "energy_meV_per_magnetic_atom": 0.0}, {"order": "parallel spins", "energy_meV_per_magnetic_atom": 0}]}, "structure": {"cell": {"a": 12.498, "b": 8.105, "c": 6.175, "beta": 102.4}, "sites": [["Cs", "4i", 0.3304, 0, 0.6697], ["Np", "2a", 0, 0, 0], ["Br", "8j", 0.1004, 0.2515, 0.7988], ["F", "4i", 0.1351, 0, 0.2668]], "relaxed_in": "r²SCAN+U (U = 1 eV on Np)", "starting_structure": "a calculated one from the Alexandria database"}, "ground_state": {"method": "r²SCAN+U", "program": "dft", "energy_above_hull_meV_per_atom": 30}, "notes_on_the_results": {"notes": ["By their coarse meshes of k-points, the list's energies can be several meV off.", "The lowest orders that were compared lie within 1 meV per magnetic atom of each other, so in this method the crystal would order only below about 10 K, if at all, unless other pairs of spins couple more strongly.", "The magnetic order is undecided, since the lowest states are too close to rank with confidence. One of them has opposed spins and no net moment, and the values are for another.", "No state is clearly lower than this one, of those found from seven collinear starts. The list's distances and energies, per Np, are from rougher runs with fewer k-points, on the structure relaxed from parallel spins. With the full k-points, and relaxed only where that promised a gain, the best other state lies 0.1 meV per Np lower. That is so slight that parallel spins are shown by convention. The gap depends on the order: in r²SCAN+U and on the same k-points, another state, with opposed spins and no net moment, has a gap that is 0.18 eV wider. The list leaves out further states, from 0.0 up.", "The electrons with a U may settle in several states, and this is the lowest that a search found in this cell. A run that starts from free atoms' orbitals, with high parallel spins, ends instead in another insulating state. That lies 21 meV per atom above the lowest state that a search of the orbitals finds, with both on a starting guess that a learned potential had relaxed and DFT hadn't."]}}